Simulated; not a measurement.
{"formula": "Y3Fe6CoNi2", "space_group": "R-3m", "property": "magnetocrystalline anisotropy and orbital moments", "method": {"name": "r²SCAN with spin–orbit coupling, in the projected form, by second variation, summed by tetrahedra, without the spins' canting", "program": "dft", "known_error": "On 20 ferromagnetic metals in our tests, given their measured structures and orders, it had the measured easy direction for 16 and the anisotropy constant within a factor of two for 10, but another order can reverse its sign. r²SCAN has no unique form for spins that can tilt. On 60 random magnets with small cells, in the DFT code but with smearing, older PAW data and coarser k-meshes, the spin–orbit part in its multicollinear form, which we trust less, differed from the projected form's by a median of 21%, and had the other sign for 6."}, "notes": ["The anisotropy is for 0 K, and includes the dipolar energy. We haven't tested the orbital moments against measurements.", "An element's sites are numbered as they come in the structure.", "The remaining notes are on the crystal's structure and ground state.", "r²SCAN puts the magnetic metals Cr, Fe and Co too low in energy beside many of their compounds, so one that has been made can seem unstable, most of all where that element is among its competing phases.", "r²SCAN can give a metal moments that are too large, or that the real one lacks, and can choose the wrong order."], "structure": {"cell": {"a": 5.097, "c": 24.629}, "sites": [["Y", "3a", 0, 0, 0], ["Y", "6c", 0, 0, 0.1421], ["Fe", "18h", 0.1657, 0.8343, 0.4152], ["Co", "3b", 0, 0, 0.5], ["Ni", "6c", 0, 0, 0.3318]], "relaxed_in": "r²SCAN", "starting_structure": "a calculated one from the Open Quantum Materials Database"}, "values": {"anisotropy_constant_MJ_per_m3": -0.93, "anisotropy_energy_meV_per_magnetic_atom": -0.12, "easy_plane_at_right_angles_to": "c", "direction_is_clear_of_the_k_point_error": true, "field_that_turns_it_out_of_the_plane_T": 2.3, "spin_magnetisation_T": 1.0, "orbital_moments_μB": {"spins along c": {"Y1": -0.017, "Y2": -0.008, "Fe": 0.051, "Co": 0.068, "Ni": 0.039}, "spins along a": {"Y1": -0.013, "Y2": -0.011, "Fe": 0.053, "Co": 0.071, "Ni": 0.062}}}, "ground_state": {"method": "r²SCAN", "program": "dft", "energy_above_hull_meV_per_atom": 91, "magnetic_order": "ferromagnetic"}, "notes_on_the_results": {"notes": ["Spin–orbit coupling is added to the collinear state by second variation. In r²SCAN the spin moments within atomic spheres are Y1 −0.30, Y2 −0.45, Fe 2.77, Co 1.67, Ni 0.70 μB. The magnetic atoms are taken to be those of Fe, Co and Ni.", "The spins lie in the plane at right angles to c. Along c they cost 0.119 meV per magnetic atom more, so K = −0.93 MJ/m³, to within about 0.01 from the k-points and how they are summed.", "In meV per magnetic atom, the energy along a less that along c is made of −0.100 from spin–orbit coupling in second variation with smearing, −0.001 from removing the smearing and −0.018 from the dipolar fields between the atoms (without a sample's shape). Half the change in each element's spin–orbit energy is Y +0.014, Fe +0.007, Co −0.027, Ni −0.092. That splits what two elements cause together equally between them, and would add up to the first part if second order were exact.", "Orbital moments are means over a site's atoms, projected on orthogonalised (Löwdin) atomic orbitals, in second variation, and positive where parallel to the atom's spin.", "As a magnet it has no easy axis, and so no magnetic hardness.", "The dipolar part is summed over the spin density of the run without spin–orbit coupling. It leaves out each atom's field on itself, taking an atom to be all the points that lie nearest to it. With touching spheres as the atoms, it would be −0.017 meV per magnetic atom, in place of −0.018.", "In its projected form, r²SCAN sees the spin density only along the direction that is being tested, so a tilt of the spins away from that direction has no exchange field. Symmetry lets the spins cant when they lie along some of these directions. The projected form leaves out the energy of that canting, which can exceed the whole anisotropy, and reverse its sign.", "The finest k-mesh has 2,048 points. The directions' energies are summed on it by tetrahedra, which have no smearing but converge more slowly with the k-mesh. The density, the spin and orbital moments and the elements' shares have a Gaussian smearing of 0.1 eV. The PAW data and the cutoff, of 561 eV, are the defaults of the DFT code."]}, "run_times": {"this_property": ["r²SCAN single point (12 atoms, 256 k-points, spin-polarised): 45 s on 4 vCPUs (Intel Xeon).", "NumPy and SciPy, dipolar sum over the spin density: 9 s on 4 vCPUs (Intel Xeon).", "r²SCAN single point with force-theorem magnetic anisotropy, continued from the converged state (12 atoms, 256 k-points, 2,048-point k-mesh for the non-self-consistent bands, spin-polarised): 6.7 min on 4 vCPUs (Intel Xeon).", "Together these used 30 vCPU-minutes."]}}